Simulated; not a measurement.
{"layers_of": "tmm", "formula": "C4H6", "series": "Only the coverage changes.", "abbreviations": {"tmm": "trimethylenemethane, C4H6"}, "face": "Ru(10-15)", "about": "Part of a network of reactions for the thermal atomic layer deposition of Ru on itself. The slab was cut from the crystal at rev-vdW-DF2's lattice (a = 2.711, c = 4.276 Å), and is 7.2 Å thick, with its lowest 50% of atoms held. It has narrow (0001) terraces, between steps of both close-packed sorts. In rev-vdW-DF2's tests of this slab with Cl, CO and an adatom, a finer k-mesh than the energies' moved an energy of adsorption by up to 0.01 eV (0.6%), a wider cell (where the site was the same) by 0.01 eV (0.6%), and more held layers by 0.13 eV (7.0%), where the percentages are of those energies' mean size.", "method": "Plane-wave PAW DFT in our DFT code. rev-vdW-DF2 made the structures and vibrations, from starts that learned potentials proposed, and r²SCAN+rVV10, optB88-vdW and RPBE are single points on those structures. optB88-vdW is close kin to rev-vdW-DF2, so their agreement shows little. RPBE has no dispersion, so it binds large fragments too weakly, to the slab and to each other. A star marks what is adsorbed. Energies are electronic, with no zero-point energy unless they say so. PET-MAD ran with D3 dispersion. The slab is Ru80, with its lowest 40 atoms held, in a cell of 1.35 nm² by 25 Å, with a dipole correction. Its k-mesh is 2×2 shifted for structures and 3×3 for energies, which are extrapolated from a Gaussian smearing of 0.2 eV. Each energy had a search for lower electronic states. rev-vdW-DF2's also tested for a magnet, and the other methods have spin only where it found one. Each layer is the lowest that was found with every copy whole and touching the slab, and with no atom of the slab over about 1.8 Å from its site. It has to repeat with the cell, so an order that doesn't fit is missed. Copies may not come within bonding distance, of about 1.25 single bonds, except by metal, Si or B atoms, or as bare P. Nothing here tests a layer against breaking up, or against a compound of the film.", "known_errors": ["Against 9 binding energies of H, O and small molecules on Ru, Rh and Ir, derived from measurements, the mean absolute error was 0.33 eV (29% of the mean size) in rev-vdW-DF2, 0.49 (43%) in r²SCAN+rVV10, 0.33 (29%) in optB88-vdW and 0.29 (25%) in RPBE. In rev-vdW-DF2, all of them were too strong. RPBE's error is mostly that of NH₃ and two alkanes, which it binds too weakly or not at all. In rev-vdW-DF2, 7 differences between them of over 0.2 eV (0.61 on average) were 25% off, and 100% had the right sign. So rev-vdW-DF2 missed our pass mark (0.2 eV and 25%, with differences under 50% off and 85% right in sign). Trends between faces are barely tested. No measured case had a halogen, a precursor or a large ligand, or was on Mo or a compound.", "Against the 7 densest layers seen in vacuum on Ru and Rh, the mean absolute error was 0.10 of a layer (17% of the mean size) in rev-vdW-DF2, 0.14 (23%) in r²SCAN+rVV10, 0.10 (17%) in optB88-vdW and 0.08 (14%) in RPBE. Ours end where one more molecule binds by under 30 kT, partly at assumed temperatures, and Cl's and Br's were 56% and 31% too dense in rev-vdW-DF2, though slow sticking may limit the measured ones. Against 2 measured falls of binding with coverage on Ru, the mean absolute error was 0.18 eV (41% of the mean size) in rev-vdW-DF2, 0.15 (34%) in r²SCAN+rVV10, 0.18 (40%) in optB88-vdW and 0.07 (16%) in RPBE. So rev-vdW-DF2 met our pass mark (20% in the layers, and 0.2 eV and 50% in the falls). No measured case was of a large ligand, or on Mo or a compound.", "For 42 random fragments and faces, a search twice as long from another seed differed by 0.010 eV a copy on average over 216 counts (4% of their mean change with coverage), and 0.24 at worst, where no atom of the slab had moved by over 0.8 Å. Where one had, it was 0.037 eV a copy on average over 69 counts (11% of their mean change with coverage), and 0.23 at worst.", "In 54 random cases with no spin in the narrower cells, VASP's r²SCAN+rVV10 gave the changes in a copy's mean energy with coverage within 0.011 eV of this program's on average (2.4% of their mean size), and 0.05 eV at worst."], "search": "At each count the learned potential PET-MAD began 48 to 96 relaxations, of ordered and random arrangements and of changes to the lowest. Another learned potential also ranked the lowest, with short anneals. DFT relaxed up to 5 of each count, and a lower one may exist.", "reaction": "4 CH4(g) → tmm* + 5 H2(g)", "how_to_read": "A further copy's energy is the mean for those added since the row before. Structures have z from the clean slab's highest atom, and leave out H. Distances between copies leave out H.", "clean_face_in_rev-vdW-DF2": {"sides_Å": [[12.57, 0.0], [-1.17, 10.78]], "repeats_of_its_smallest_cell": 4, "work_function_eV": 4.87, "highest_atoms_Å": "Ru 11.09 9.38 -2.29; Ru 11.38 6.69 -2.30; Ru 11.67 3.99 -2.30; Ru 11.97 1.30 -2.30; Ru 3.05 8.51 -1.58; Ru 3.34 5.82 -1.58; Ru 3.63 3.12 -1.58; Ru 3.93 0.43 -1.58; Ru 9.04 7.80 -1.49; Ru 9.34 5.10 -1.49; Ru 9.63 2.41 -1.49; Ru 8.75 10.49 -1.49; Ru 0.99 6.92 -0.91; Ru 1.29 4.23 -0.91; Ru 1.58 1.53 -0.91; Ru 0.70 9.62 -0.91; Ru 6.67 8.90 -0.76; Ru 6.97 6.21 -0.76; Ru 7.26 3.52 -0.76; Ru 7.55 0.82 -0.76; Ru 11.30 8.04 -0.15; Ru 11.60 5.35 -0.15; Ru 11.89 2.65 -0.15; Ru 11.01 10.74 -0.15; Ru 4.74 7.33 0.00; Ru 5.03 4.64 0.00; Ru 5.32 1.94 0.00; Ru 4.44 10.03 0.00"}, "layers": [{"copies": 1, "per_nm²": 0.7, "in_rev-vdW-DF2": {"copies_by_their_bonds": {"C to 1 Ru (×3)": 1}, "bonds_to_the_slab_Å": {"C–Ru": "2.13 to 2.18"}, "mean_bader_charge_e": -0.42, "work_function_eV": 4.56, "largest_move_of_a_slab_atom_Å": 0.07, "structure_Å": "C 5.93 2.10 2.04; C 6.47 3.43 1.83; C 5.66 4.61 2.04; C 7.84 3.58 1.39"}}, {"copies": 2, "per_nm²": 1.5, "mean_of_all_copies_eV": {"rev-vdW-DF2": 1.98, "r²SCAN+rVV10": 2.18, "optB88-vdW": 1.99, "RPBE": 3.49}, "in_rev-vdW-DF2": {"copies_by_their_bonds": {"C to 1 Ru (×3)": 1, "C to 1 Ru (×4)": 1}, "bonds_to_the_slab_Å": {"C–Ru": "2.12 to 2.25"}, "to_the_nearest_other_copy_Å": "4.84", "mean_bader_charge_e": -0.41, "work_function_eV": 4.35, "largest_move_of_a_slab_atom_Å": 0.08}}, {"copies": 3, "per_nm²": 2.2, "mean_of_all_copies_eV": {"r²SCAN+rVV10": 2.36, "optB88-vdW": 2.19, "RPBE": 3.84}, "in_rev-vdW-DF2": {"copies_by_their_bonds": {"C to 1 Ru (×4)": 2, "C to 1 Ru (×3)": 1}, "bonds_to_the_slab_Å": {"C–Ru": "2.09 to 2.37"}, "to_the_nearest_other_copy_Å": "3.23 to 3.50", "mean_bader_charge_e": -0.48, "work_function_eV": 4.23, "largest_move_of_a_slab_atom_Å": 0.14, "structure_Å": "C 5.12 7.21 2.09; C 5.90 6.01 1.90; C 7.28 6.14 1.47; C 5.35 4.69 2.11; C 10.34 2.91 1.54; C 11.47 3.71 1.94; C 11.35 5.17 1.97; C 12.73 3.04 1.96; C 8.43 9.93 0.79; C 9.73 9.52 1.42; C 10.15 8.14 1.57; C 10.56 10.54 1.99"}}, {"copies": 4, "per_nm²": 3.0, "mean_of_all_copies_eV": {"rev-vdW-DF2": 2.19, "r²SCAN+rVV10": 2.4, "optB88-vdW": 2.2, "RPBE": 3.84}, "in_rev-vdW-DF2": {"copies_by_their_bonds": {"C to 1 Ru (×3)": 2, "C to 1 Ru (×4)": 2}, "bonds_to_the_slab_Å": {"C–Ru": "2.12 to 2.25"}, "to_the_nearest_other_copy_Å": "3.12 to 3.26", "mean_bader_charge_e": -0.47, "work_function_eV": 4.15, "largest_move_of_a_slab_atom_Å": 0.12}}, {"copies": 5, "per_nm²": 3.7, "mean_of_all_copies_eV": {"rev-vdW-DF2": 2.58, "r²SCAN+rVV10": 2.8, "optB88-vdW": 2.62, "RPBE": 4.42}, "in_rev-vdW-DF2": {"copies_by_their_bonds": {"C to 1 Ru (×4)": 3, "C to 1 Ru (×3)": 1, "C to 1 Ru (×2); C to 2 Ru (×2); H to 1 Ru (×2)": 1}, "bonds_to_the_slab_Å": {"C–Ru": "2.12 to 2.37", "H–Ru": "1.85 to 1.86"}, "to_the_nearest_other_copy_Å": "3.15 to 3.30", "mean_bader_charge_e": -0.5, "work_function_eV": 4.03, "largest_move_of_a_slab_atom_Å": 0.15}}, {"copies": 6, "per_nm²": 4.4, "mean_of_all_copies_eV": {"rev-vdW-DF2": 3.08, "r²SCAN+rVV10": 3.31, "optB88-vdW": 3.12, "RPBE": 4.99}, "in_rev-vdW-DF2": {"copies_by_their_bonds": {"C to 1 Ru (×4)": 3, "C to 1 Ru (×2)": 1, "C to 1 Ru (×2); C to 2 Ru (×2); H to 1 Ru": 1, "C to 1 Ru (×3); C to 2 Ru": 1}, "bonds_to_the_slab_Å": {"C–Ru": "2.12 to 2.52", "H–Ru": "1.94"}, "to_the_nearest_other_copy_Å": "3.00 to 3.04", "mean_bader_charge_e": -0.5, "work_function_eV": 4.19, "largest_move_of_a_slab_atom_Å": 0.2}}, {"copies": 7, "per_nm²": 5.2, "mean_of_all_copies_eV": {"rev-vdW-DF2": 3.74, "r²SCAN+rVV10": 4.0, "optB88-vdW": 3.76, "RPBE": 5.58}, "in_rev-vdW-DF2": {"copies_by_their_bonds": {"C to 1 Ru (×2)": 2, "C to 1 Ru (×2); C to 2 Ru (×2); H to 1 Ru": 1, "C to 1 Ru (×3); C to 2 Ru; H to 1 Ru": 1, "C to 1 Ru (×3); C to 3 Ru; H to 1 Ru (×2)": 1, "C to 1 Ru (×4)": 1, "C to 1 Ru": 1}, "bonds_to_the_slab_Å": {"C–Ru": "2.12 to 2.45", "H–Ru": "1.88 to 1.96"}, "to_the_nearest_other_copy_Å": "2.94 to 3.12", "mean_bader_charge_e": -0.47, "work_function_eV": 4.37, "moment_of_the_cell_μB": 0.96, "largest_move_of_a_slab_atom_Å": 0.19}}], "denser_layers": "The search stopped once further copies bound over 3.5 eV more weakly than a lone one on PET-MAD. Beyond 5 in the cell further copies bind over 3.5 eV more weakly than a lone one in rev-vdW-DF2, so those rows are forced packings. A real layer may saturate well before that.", "run_times": ["a search for a fragment's layers with the learned potential PET-MAD (160 atoms): 4,257 s on 16 vCPUs (AMD EPYC).", "anneals by molecular dynamics, and relaxations with a learned potential, and not DFT, 7 runs (90 to 150 atoms): 30 to 118 s each on one shared H100.", "relaxations with a learned potential, and not DFT, 7 runs (90 to 150 atoms): 1 to 3 s each on one shared H100.", "rev-vdW-DF2 relaxation of a slab in our DFT code, 32 runs (80 to 150 atoms): 45 to 642 s each on 16 vCPUs (AMD EPYC, Intel Xeon).", "rev-vdW-DF2 single point on a slab in our DFT code, with a search for lower electronic states, 9 runs (80 to 150 atoms): 31 to 869 s each on 16 vCPUs (AMD EPYC).", "r²SCAN+rVV10 single point on a slab in our DFT code, with a search for lower electronic states, 7 runs (80 to 140 atoms): 170 to 299 s each on 16 vCPUs (AMD EPYC).", "optB88-vdW single point on a slab in our DFT code, with a search for lower electronic states, 7 runs (80 to 140 atoms): 45 to 125 s each on 16 vCPUs (AMD EPYC, Intel Xeon).", "RPBE single point on a slab in our DFT code, with a search for lower electronic states, 7 runs (80 to 140 atoms): 39 to 83 s each on 16 vCPUs (AMD EPYC).", "rev-vdW-DF2 single point on a slab in our DFT code, with a search for lower electronic states (150 atoms): 912 s on 32 vCPUs (Intel Xeon).", "r²SCAN+rVV10 single point on a slab in our DFT code, with a search for lower electronic states (150 atoms): 4,928 s on 32 vCPUs (Intel Xeon).", "optB88-vdW single point on a slab in our DFT code, with a search for lower electronic states (150 atoms): 381 s on 32 vCPUs (AMD EPYC).", "RPBE single point on a slab in our DFT code, with a search for lower electronic states (150 atoms): 394 s on 32 vCPUs (AMD EPYC)."]}